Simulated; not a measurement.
{"formula": "Ba2Cu2VF12", "space_group": "P-1", "property": "effective masses", "method": {"name": "r²SCAN+U without spin–orbit coupling or phonons, as the bare bands' conductivity masses, averaged over each edge's carriers at 300 K", "program": "The DFT code and BoltzTraP2 26.3.1"}, "notes": ["A carrier's mass is the harmonic mean over directions.", "The distance to the next band is the least at one k-point, among the states within 0.1 eV of the edge.", "The moments are held in their order, which a real crystal may have lost at 300 K. Another order, even of nearly the same energy, can halve or double a heavy mass.", "Values are capped at 50 mₑ. A heavier mass is only rough, and the interpolation's noise can make it far too light.", "These masses can depend strongly on the U, and with the same U two codes differed by a quarter in one of our tests. Real carriers in such a crystal may hop as small polarons, which are left out.", "The remaining notes are on the crystal's structure and ground state.", "r²SCAN+U can choose the wrong magnetic order, or give one to a crystal that really has none."], "caution": "Some of these results are doubtful; see the notes after them.", "values": {"electron_mass_mₑ": "over 50", "electron_masses_by_direction_mₑ": {"at 18° from [11−1]": "over 50", "at 3° from [1−11]": "over 50", "at 3° from [1−1−1]": "over 50"}, "electron_density_of_states_mass_mₑ": 29, "effective_density_of_conduction_states_at_300_K_per_cm3": 3.9e+21, "distance_to_the_next_conduction_band_of_its_spin_eV": 0.05, "hole_mass_mₑ": 28, "hole_masses_by_direction_mₑ": {"at 10° from a": 14, "at 8° from [01−1]": 27, "at 3° from [1−1−1]": "over 50"}, "hole_density_of_states_mass_mₑ": 19, "effective_density_of_valence_states_at_300_K_per_cm3": 2e+21, "distance_to_the_next_valence_band_of_its_spin_eV": 0.01}, "structure": {"cell": {"a": 5.306, "b": 7.082, "c": 7.295, "alpha": 65.51, "beta": 69.59, "gamma": 71.58}, "sites": [["Ba", "2i", 0.2242, 0.2902, 0.2869], ["Cu", "2i", 0.4505, 0.7154, 0.3295], ["V", "1a", 0, 0, 0], ["F", "2i", 0.0287, 0.7428, -0.0059], ["F", "2i", 0.0924, 0.8779, 0.2586], ["F", "2i", 0.2308, 0.4498, 0.5655], ["F", "2i", 0.3253, 0.8482, 0.5309], ["F", "2i", 0.3694, 0.9958, 0.8626], ["F", "2i", 0.4635, 0.4149, 0.866]], "relaxed_in": "r²SCAN+U (U = 1 eV on V)", "starting_structure": "a calculated one from the Materials Project"}, "ground_state": {"method": "r²SCAN+U", "program": "dft", "energy_above_hull_meV_per_atom": 6, "magnetic_order": "antiferromagnetic", "kind_of_order_is_decided_in_this_method": false}, "notes_on_the_results": {"notes": ["Electrons: 560 mₑ at 18° from [11−1], 1100 at 3° from [1−11] and 59000 at 3° from [1−1−1], with a harmonic mean of 1100. Their density-of-states mass, with all bands and valleys, is 29.0 mₑ. At the edge's own wavevector, the next band of its spin lies 0.06 eV higher. Among the states within 0.1 eV of the edge, that vertical distance falls to about 0.05 eV.", "Holes: 14.3 mₑ at 10° from a, 26.8 at 8° from [01−1] and over 45000 at 3° from [1−1−1], with a harmonic mean of 28.0. Their density-of-states mass, with all bands and valleys, is 18.7 mₑ. At the edge's own wavevector, the next band of its spin lies 0.11 eV lower. Among the states within 0.1 eV of the edge, that vertical distance falls to about 0.01 eV.", "The gap of these bands, 0.95 eV, is well under HSE06's, 3.24, but HSE06 can overstate the gaps of such compounds, so either may be the nearer.", "The magnetic cell is twice as large as the crystal's primitive cell. That folds the bands, so the next band can be the same one, brought from another wavevector.", "The remaining notes are on the crystal's structure and ground state.", "The magnetic order is undecided, since the lowest states are too close to rank with confidence.", "The crystal has moments on Cu, which has no U, and in our tests on such compounds the gap in r²SCAN+U was typically a third of HSE06's."], "on_the_method": {"known_error": "We have no test on magnets or on bands as narrow as its electrons' and holes', whose masses depend strongly on the functional and the U, and whose real carriers often hop as small polarons."}}, "run_times": {"this_property": ["r²SCAN+U single point with band energies, 5 runs (34 atoms, 96 k-points, spin-polarised): from 37 s (bands at 1 k-point) to 2.4 min (bands at 320 k-points) on 16 vCPUs (AMD EPYC), summing to 7.6 min.", "BoltzTraP2, band interpolation and Boltzmann transport (34 atoms, 8 bands, 237 irreducible k-points): 3 s on 4 vCPUs (AMD EPYC).", "Together these used 2.0 vCPU-hours."]}}